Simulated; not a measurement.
{"formula": "Ra2ScO3F", "space_group": "I4mm", "property": "band gap", "method": {"name": "HSE06, without phonons or spin–orbit coupling, but for the values that name the coupling", "program": "dft", "known_error": "In our tests on crystals other than halides to which it gave 4 to 6 eV, HSE06 missed 14 measured band gaps by 0.4 eV on average, nearly always too narrow, and 28 edges of absorption by as much, either way."}, "notes": ["The change that spin–orbit coupling makes to the gap is from HSE06 made self-consistent with it.", "Coordinates of k are in the reciprocal axes of the conventional cell.", "The remaining notes are on the crystal's structure and ground state.", "Nearly all the compounds of Ra from which the hull is built are copies of like elements' compounds, so a missing competing phase is likelier than usual."], "values": {"band_gap_eV": 4.9, "gap_type": "indirect", "valence_top_at": "zone-boundary point k = (0.5, 0.5, 0)", "conduction_bottom_at": "Γ", "least_direct_gap_eV": 5.12, "least_direct_gap_at": "Γ", "band_gap_with_spin_orbit_eV": 4.87, "least_direct_gap_with_spin_orbit_eV": 5.04}, "structure": {"cell": {"a": 4.2, "c": 14.019}, "sites": [["Ra", "2a", 0, 0, 0], ["Ra", "2a", 0, 0, 0.2754], ["Sc", "2a", 0, 0, 0.6268], ["O", "2a", 0, 0, 0.4834], ["O", "4b", 0, 0.5, 0.1454], ["F", "2a", 0, 0, 0.8005]], "relaxed_in": "r²SCAN", "starting_structure": "a calculated one, made by putting other elements into a structure from the Materials Project or the Crystallography Open Database, with its cell estimated from like compounds, by learned potentials and a fit to DFT's volumes"}, "ground_state": {"method": "r²SCAN", "program": "dft", "energy_above_hull_meV_per_atom": 0, "band_gap_eV": 4.07, "band_gap_with_spin_orbit_eV": 4.08, "magnetic_order": "none"}, "run_times": {"this_property": ["HSE06 single point with band energies, 2 runs (7 atoms): 6 s (32 k-points, bands at 1 k-point) and 21 s (75 k-points, bands at 3 k-points) on 16 vCPUs.", "HSE06+SOC single point with band energies (7 atoms, 32 k-points, bands at 1 k-point): 2.5 min on 32 vCPUs (Intel Xeon).", "Together these used 88 vCPU-minutes."]}}